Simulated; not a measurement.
{"formula": "NbSBr", "space_group": "F-43m", "property": "Bader charges", "method": {"name": "r²SCAN, with Bader's analysis of the density", "program": "our DFT code", "known_error": "In our tests on over 100 crystals, our DFT code's and VASP's mean charges of an element differed by 0.01 e in the median, and by about 0.3 e at most, in perchlorates, where our DFT code's match a calculation with all the electrons."}, "notes": ["Sites are numbered by element in the order of the structure's list, and are given only where an element's atoms differ by 0.05 e or more.", "A range is over the atoms of one site, which the magnetic order or its distortion makes unlike.", "A Bader charge is not an oxidation state: in a salt it's usually smaller, and in an alloy it also counts how the atoms share the space.", "Our own script averages the atoms' charges, and gives any maximum of the density on a bond between two like atoms of a non-metal or metalloid to those atoms.", "The remaining notes are on the crystal's structure and ground state.", "r²SCAN can choose the wrong magnetic order, or give one to a crystal that really has none."], "caution": "The crystal's structure or ground state is in some doubt; see the notes after the results.", "values": {"mean_charges_e": {"Nb": 1.53, "S": -0.92, "Br": -0.61}, "charges_of_unlike_sites_e": {"Nb": {"from": 1.41, "to": 1.58}}, "mean_basin_volumes_Å3": {"Nb": 13.8, "S": 25.4, "Br": 29.7}}, "structure": {"cell": {"a": 10.337}, "sites": [["Nb", "16e", 0.1005, 0.1005, 0.1005], ["S", "16e", 0.8711, 0.8711, 0.8711], ["Br", "16e", 0.3717, 0.3717, 0.3717]], "relaxed_in": "r²SCAN", "starting_structure": "a calculated one from the Materials Project"}, "ground_state": {"method": "r²SCAN", "program": "our DFT code", "energy_above_hull_meV_per_atom": 14, "magnetic_order": "ferromagnetic", "kind_of_order_is_decided_in_this_method": false}, "notes_on_the_results": {"notes": ["The remaining notes are on the crystal's structure and ground state.", "The magnetic order is undecided, since the lowest states are too close to rank with confidence.", "A distortion to a lower symmetry strains the crystal by up to 2.2% and shifts atoms by up to 0.10 Å, which is averaged out in the structure that is given.", "Without a U, the gap in r²SCAN of a compound with moments on an open d shell can be several times too narrow."]}, "run_times": {"this_property": ["Our DFT code, r²SCAN single point with Bader charges (12 atoms, 5×5×5 k-mesh, spin-polarised): 68 s on 4 vCPUs (Intel Xeon)."]}}